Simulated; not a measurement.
{"formula": "AgNiO(AsO4)", "space_group": "P-1", "property": "dielectric response", "method": {"name": "r²SCAN+U (U = 2.4 eV on Ni) finite displacements for the vibrations and the Born charges, by forces and Berry phases, and HSE06 perturbation theory for the electronic permittivity, at 0 K, in its magnetic order", "program": "dft", "known_error": "In our tests of this method on magnetic insulators in which HSE06 gave a value, most of them with a U, the electronic permittivity was typically 5% from the measured one (12 crystals, whose mean errors reached 10%), and the static one typically 7% (15, many measured at room temperature, whose mean errors reached 21%), but no tested crystal had a moment on a 4d or 5d metal."}, "notes": ["Perturbation theory here doesn't take r²SCAN with spin, so the electronic permittivity is HSE06's, on the same structure.", "The indices and the reflectance, at normal incidence, hold well below the gap and above the vibrations, and the polarisability is by Clausius and Mossotti's relation. A single permittivity is a mean over directions, and the single index and the reflectance follow from the mean electronic permittivity. The principal indices are listed lowest first, and the birefringence is their spread.", "Tensors have x along a and y in the plane of a and b, and a Born tensor is that of the atom at its site's listed position, with a row for each direction of the field. An element's sites are numbered in the structure's order.", "The listed frequencies are harmonic, at Γ and transverse, with each degenerate set given once. Stability away from Γ wasn't calculated.", "The remaining notes are on the crystal's structure and ground state.", "r²SCAN+U can choose the wrong magnetic order, or give one to a crystal that really has none."], "caution": "Some of these results are doubtful; see the notes after them.", "values": {"static_permittivity": 14.5, "electronic_permittivity": 6.71, "ionic_permittivity": 7.81, "refractive_index": 2.59, "principal_refractive_indices": [1.938, 2.579, 3.116], "birefringence": 1.178, "reflectance_below_the_gap": 0.196, "electronic_polarisability_Å3_per_formula_unit": 15.0, "static_permittivity_tensor": [[21.0, 2.4, 4.7], [2.4, 11.3, 1.9], [4.7, 1.9, 11.2]], "electronic_permittivity_tensor": [[8.38, -0.3, 2.29], [-0.3, 6.09, 1.18], [2.29, 1.18, 5.65]], "born_charges_e": [{"site": "Ag", "mean": 2.27, "tensor": [[3.41, 0.17, -0.68], [-0.59, 2.37, 0.34], [1.17, 0.57, 1.02]]}, {"site": "Ni", "mean": 1.57, "tensor": [[1.73, 0.59, -1.9], [0.11, 1.61, 0.07], [-0.56, 0.23, 1.37]]}, {"site": "As", "mean": 5.04, "tensor": [[4.16, 0.9, 3.16], [-0.84, 5.54, -0.63], [-0.08, 1.55, 5.42]]}, {"site": "O1", "mean": -2.44, "tensor": [[-2.91, -2.45, -1.11], [-1.23, -2.84, -0.39], [-1.3, -1.68, -1.57]]}, {"site": "O2", "mean": -2.18, "tensor": [[-1.95, 1.45, -0.09], [0.94, -3.1, 0.95], [-0.19, 0.47, -1.48]]}, {"site": "O3", "mean": 0.01, "tensor": [[-0.57, -0.12, 2.55], [0.05, -0.06, 0.6], [0.22, 0.39, 0.66]]}, {"site": "O4", "mean": -1.9, "tensor": [[-1.74, 0.24, 0.07], [1.6, -2.26, -0.57], [1.28, -0.92, -1.71]]}, {"site": "O5", "mean": -2.36, "tensor": [[-2.12, -0.78, -1.98], [-0.03, -1.25, -0.36], [-0.54, -0.61, -3.72]]}], "infrared_active_frequencies_cm-1": [110, 137, 161, 187, 229, 236, 257, 265, 282, 299, 325, 391, 410, 459, 471, 519, 550, 718, 760, 780, 835], "permittivity_that_each_adds": [1.0, 0.44, 0.67, 0.75, 0.31, 0.26, 0.34, 0.48, 0.08, 0.5, 0.27, 0.28, 0.16, 0.35, 0.14, 0.08, 0.01, 1.04, 0.38, 0.14, 0.13], "other_optical_frequencies_cm-1": [96, 105, 119, 142, 159, 170, 203, 223, 237, 285, 295, 300, 329, 368, 416, 444, 468, 476, 509, 584, 727, 753, 789, 840], "highest_polar_longitudinal_frequency_cm-1": 888}, "structure": {"cell": {"a": 5.02, "b": 6.524, "c": 6.723, "alpha": 109.74, "beta": 99.63, "gamma": 105.07}, "sites": [["Ag", "2i", 0.107, 0.0437, 0.2701], ["Ni", "2i", 0.3383, 0.7519, 0.8725], ["As", "2i", 0.3264, 0.6044, 0.3062], ["O", "2i", 0.0612, 0.3733, 0.3008], ["O", "2i", 0.186, 0.7241, 0.1451], ["O", "2i", 0.2901, 0.0449, 0.9511], ["O", "2i", 0.3946, 0.459, 0.7708], ["O", "2i", 0.4433, 0.7982, 0.5741]], "relaxed_in": "r²SCAN+U (U = 2.4 eV on Ni)", "starting_structure": "a calculated one from the Open Quantum Materials Database"}, "ground_state": {"method": "r²SCAN+U", "program": "dft", "energy_above_hull_meV_per_atom": 120, "magnetic_order": "antiferromagnetic"}, "notes_on_the_results": {"notes": ["Of the 7.81 that the ions add to the mean permittivity, 1.04 comes from the vibration at 718 cm⁻¹ (kinetic energy 84% O and 15% As), 1.00 from that at 110 cm⁻¹ (61% Ag, 20% As and 17% O) and 0.75 from that at 187 cm⁻¹ (40% O, 35% Ag, 14% Ni and 12% As). The polar vibrations' mean frequency, weighted by what each adds and taken over inverse squares, is 201 cm⁻¹.", "The lowest optical vibration's kinetic energy is 82% Ag, and the highest one's 90% O.", "Where the gap without exact exchange is narrow or closed, as it is here, HSE06's electronic permittivity can be far off.", "The structure's symmetry forbids piezoelectricity.", "For comparison, the crystal was relaxed again and calculated wholly in PBEsol, with a U of 5 eV on Ag and 6.2 eV on Ni. Its volume there is 1.2% larger. Its gap on the k-mesh is then 0.51 eV. That gives a mean electronic permittivity of 13.13 and a static one of 20.2, with the lowest vibration at 90 cm⁻¹. That relaxation, and any run in PBEsol with phonons or Berry phases, count in this record's times, but not in its values.", "The remaining notes are on the crystal's structure and ground state.", "The crystal has moments on Ag, which has no U, and in our tests on such compounds the gap in r²SCAN+U was typically a third of HSE06's."]}, "run_times": {"this_property": ["r²SCAN+U finite-difference Γ-point phonons with their ground state (32 atoms, 120 k-points, spin-polarised): 3.8 h on 16 vCPUs (Intel Xeon).", "r²SCAN+U single point with Berry-phase polarisation, 49 runs (32 atoms, 120 k-points, spin-polarised): 81 s to 5.1 min each on 16 vCPUs, summing to 2.2 h.", "HSE06 single point (32 atoms, 24 k-points, spin-polarised): 35 min on 16 vCPUs (Intel Xeon).", "HSE06 DFPT permittivity and Born charges with their ground state (32 atoms, 24 k-points, further k-points of its own for the field's response, spin-polarised): 67 min on 32 vCPUs (Intel Xeon).", "PBEsol+U single point, 4 runs (32 atoms, spin-polarised): from 13 s (36 k-points) to 40 s (120 k-points) on 16 vCPUs, summing to 97 s.", "PBEsol+U search for the lowest filling of the orbitals (32 atoms, 8 k-points, spin-polarised, light settings): 3.5 min on 4 vCPUs (Intel Xeon).", "PBEsol+U relaxation (32 atoms, 60 k-points, spin-polarised, 7 steps): 66 s on 16 vCPUs (Intel Xeon).", "PBEsol+U single point with band energies, 3 runs (32 atoms, 120 k-points, spin-polarised): from 46 s (bands at 15 k-points) to 3.0 min (bands at 215 k-points) on 16 vCPUs (Intel Xeon), summing to 4.7 min.", "PBEsol+U DFPT Γ-point phonons, permittivity and Born charges with their ground state (32 atoms, 120 k-points, further k-points of its own for the field's response, spin-polarised): 49 min on 16 vCPUs (Intel Xeon).", "Together these used 156 vCPU-hours."]}}